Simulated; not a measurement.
{"formula": "In2Se3", "space_group": "Imm2", "property": "piezoelectric response", "method": {"name": "r²SCAN+rVV10, from the Berry phases and stresses of strained cells, the Born charges and the vibrations at Γ, at 0 K, with the response to a field in r²SCAN", "program": "dft", "known_error": "In our tests of r²SCAN on three crystals like wurtzite, d₃₃ was 2 to 20% from the measured one, and a soft crystal's coefficients, or those whose electrons' and atoms' parts largely cancel, can be much further off."}, "notes": ["The coefficients are the independent ones of one domain, in Voigt's notation, with x along a and y in the plane of a and b. e is for a held strain, and d for a free crystal. Both change sign in the inverted crystal."], "caution": "The crystal's structure or ground state is in some doubt; see the notes after the results.", "values": {"largest_longitudinal_e_C_per_m2": 0.32, "largest_longitudinal_d_pC_per_N": 7.3, "largest_shear_d_pC_per_N": 15.2, "size_of_hydrostatic_d_pC_per_N": 1.9, "largest_longitudinal_g_mV_m_per_N": 83.1, "largest_thickness_coupling_k2_percent": 2.1, "largest_shear_thickness_coupling_k2_percent": 5.3, "largest_clamped_film_e31f_C_per_m2": 0.25, "largest_harvesting_figure_GPa": 0.73, "e_C_per_m2": {"e15": -0.05, "e24": 0.31, "e31": -0.08, "e32": 0.21, "e33": 0.03}, "d_pC_per_N": {"d15": -2.5, "d24": 15.2, "d31": -1.3, "d32": 4.5, "d33": -1.3}, "elastic_constants_GPa": {"C11": 68.9, "C12": 8.1, "C13": 20.4, "C22": 55.0, "C23": 23.2, "C33": 36.9, "C44": 20.4, "C55": 22.1, "C66": 6.1}}, "structure": {"cell": {"a": 4.084, "b": 12.31, "c": 5.777}, "sites": [["In", "4d", 0, 0.1584, 0], ["Se", "2a", 0, 0, 0.2767], ["Se", "4d", 0, 0.3473, 0.2102]], "relaxed_in": "r²SCAN+rVV10", "starting_structure": "a guess, made by putting other elements into another crystal's structure, and relaxing or resizing it with learned potentials"}, "ground_state": {"method": "r²SCAN+rVV10", "program": "dft", "energy_above_hull_meV_per_atom": 14, "magnetic_order": "none"}, "notes_on_the_results": {"notes": ["The longitudinal e is largest in size along (x, y, z) = (0.00, 0.81, 0.59), at +0.32 C/m². Of that, −0.46 comes from the electrons with the atoms held, and +0.78 from the atoms' shifts.", "A plate's most nearly longitudinal thickness vibration has a coupling k² of up to 2.1%, with the plate's normal along (x, y, z) = (0.00, 0.80, 0.60). Along it, the static permittivity with the cell held is 9.6, and the stiffness against stretching is 57 GPa. A shear thickness vibration's k² is up to 5.3%, with the normal along b. Its motion is along (x, y, z) = (0.00, 0.00, 1.00), with an e of 0.31 C/m² in size and a stiffness at zero field of 20.4 GPa. The static permittivity along that normal is 9.6.", "In a film that its substrate holds in the plane, the transverse coefficient e₃₁,f, which is the charge on its faces for a stretch in the plane, is up to 0.25 C/m² in size, with the film's normal along (x, y, z) = (0.00, 0.79, 0.61). With that normal, e₃₁,f is −0.25 C/m² for a stretch along (x, y, z) = (0.00, −0.61, 0.79), against −0.13 for one across that. Of the −0.25, +0.42 comes from the electrons with the atoms held, and −0.67 from the atoms' shifts, to which the vibration at 233 cm⁻¹ (62% Se and 38% In, by kinetic energy) gives −0.38. The harvesting figure e₃₁,f²/ε is up to 0.73 GPa, with the normal along (x, y, z) = (0.00, 0.79, 0.61), where the film's relative permittivity is 9.8.", "In size, the largest longitudinal d is 7.3 pC/N, along (x, y, z) = (0.00, 0.83, 0.56). The largest voltage coefficient g of a plate with electrodes on its faces, which is d over the free crystal's permittivity, both along its normal, is 83.1 mV m/N, along (x, y, z) = (0.00, 0.82, 0.57). The largest shear coefficient of any cut is 15.2 pC/N in size, with the field along b, and the shear in a plane that contains the field. The hydrostatic coefficient, which is the polarisation that an equal pressure on all sides gives, is 1.9 pC/N in size. For a field along the polar axis, in whichever sense gives the larger result, the least of the three principal strain coefficients is −1.3 pC/N.", "The remaining notes are on the crystal's structure and ground state.", "The crystal lies 14 meV per atom above another structure of this formula, one built by analogy with a form of In₂S₃, in space group I4_1/amd.", "Another structure of this formula, a measured one (COD 2106380) in space group P6_1, lies 10 meV per atom below the crystal.", "At its size, the gap in r²SCAN+rVV10 is typically 20 to 40% too narrow, by our tests, and can be under half the real one."]}, "run_times": {"this_property": ["r²SCAN+rVV10 finite-difference Γ-point phonons with their ground state (5 atoms, 243 k-points): 37 s on 16 vCPUs (AMD EPYC).", "r²SCAN DFPT permittivity and Born charges with their ground state (5 atoms, 243 k-points, further k-points of its own for the field's response): 41 s on 16 vCPUs (AMD EPYC).", "r²SCAN+rVV10 single point with Berry-phase polarisation, 7 runs (5 atoms, 11×11×11 k-mesh): 10 to 30 s each on 16 vCPUs (AMD EPYC), summing to 2.4 min.", "Together these used 59 vCPU-minutes."]}}